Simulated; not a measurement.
{"material": "amorphous MgSiO₃ on 4H-SiC", "family": "amorphous insulators on GaN and silicon carbide", "design": {"channel": "4H-SiC", "host": "Si", "guest": "Mg", "share": 0.5, "nitrogen": 0}, "what": "one periodic stack of amorphous MgSiO₃ and 4H-SiC(0001), with two interfaces", "formula": "Mg23C120H24O81Si143", "method": "Quenched from the melt with the learned potential PET-MAD, and partly relaxed in r²SCAN with the channel's inner planes held. The barriers use this stack's line-up, HSE06 edges for the channel, and dielectric-dependent PBE0 edges for the vibrating glass. The channel is two mirrored halves, whose backs are capped with hydrogen and face each other across a gap.", "check_against_measurements": {"summary": "Barriers for holes were compared with 18 photoemission values from three groups, mostly of simple oxides on GaN. A change of insulator within one group's values was 0.63 eV off, against 1.03 eV for predicting no change, but among the metal oxides alone it was hardly better than predicting no change. Barriers for electrons failed the same check (1.6 eV off, no better than no change), and oxynitrides, the interface's own dipole and the other properties are unchecked.", "properties": {"barrier for holes": {"bar": "missed, with an error in a change of 0.63 eV, where 0.5 was allowed and predicting no change gives 1.03", "least_change_taken_as_resolved": "0.65 eV"}}, "failed": {"barrier for electrons": "an error in a change of 1.63 eV, against a bar of 0.50 and 1.60 for predicting no change"}}, "caveats": ["The hybrid's gaps of these glasses can miss those of real films by about 2 eV either way. Silica's is 9.9 eV against a measured 8.9 (Afanas'ev and Stesmans, 2000), and MgO's barriers on GaN are 2.3 eV for holes and 0.1 for electrons, against a measured 1.2 and 2.8 (Supardan and colleagues, 2019)."], "caution": "Some of these results are doubtful; see the notes after them.", "against_photoemission": "This very pair wasn't compared. In the check's SiO₂ on 4H-SiC, the insulator's conduction edge over the channel's valence edge is 0.13 eV above one group's measured value, and the barrier for holes is 0.88 eV above one group's measured value. This design may miss by another amount.", "quench_ps": 13.8, "barriers_ev": {"electrons": 2.295, "holes": 2.428}, "r2scan_gap_at_one_k_point_ev": 2.953, "largest_force_left_ev_angstrom": 0.107, "structure_from_learned_potential": {"lattice_angstrom": [[9.228, 5.328, 0.0], [-9.228, 5.328, 0.0], [0.0, 0.0, 45.913]], "sites_fractional": [["Si", 0.9999, 0.5043, 0.5958], ["Si", 0.1673, 0.8423, 0.5982], ["Si", 0.9993, 0.0035, 0.597], ["Si", 0.164, 0.3334, 0.5972], ["Si", 0.3317, 0.6679, 0.5957], ["Si", 0.3398, 0.1765, 0.5977], ["Si", 0.4991, 0.5031, 0.5966], ["Si", 0.6607, 0.8299, 0.5977], ["Si", 0.4994, 1.0, 0.5962], ["Si", 0.6719, 0.3408, 0.5964], ["Si", 0.8336, 0.6682, 0.5957], ["Si", 0.8339, 0.1689, 0.5969], ["C", 0.1672, 0.6732, 0.5842], ["C", 0.3346, 0.0059, 0.584], ["C", 0.1687, 0.1691, 0.5837], ["C", 0.3304, 0.4993, 0.5831], ["C", 0.4989, 0.834, 0.5825], ["C", 0.504, 0.3393, 0.5834], ["C", 0.6665, 0.6684, 0.5831], ["C", 0.8294, 0.999, 0.584], ["C", 0.6672, 0.1696, 0.5842], ["C", 0.8352, 0.5037, 0.5814], ["C", 1.0, 0.8374, 0.5838], ["C", 0.9999, 0.3361, 0.5831], ["Si", 0.1668, 0.6682, 0.5423], ["Si", 0.3332, 0.001, 0.5424], ["Si", 0.1673, 0.1671, 0.5423], ["Si", 0.3324, 0.4993, 0.5419], ["Si", 0.5001, 0.8335, 0.5417], ["Si", 0.5007, 0.3345, 0.542], ["Si", 0.6666, 0.6669, 0.542], ["Si", 0.8321, 0.9993, 0.5423], ["Si", 0.667, 0.1672, 0.5423], ["Si", 0.8333, 0.5003, 0.5412], ["Si", 0.0002, 0.8342, 0.5422], ["Si", 1.0, 0.3337, 0.542], ["C", 0.1667, 0.5, 0.5284], ["C", 0.3333, 0.8333, 0.5284], ["C", 0.1667, 1.0, 0.5284], ["C", 0.3333, 0.3333, 0.5284], ["C", 0.5, 0.6667, 0.5284], ["C", 0.5, 0.1667, 0.5284], ["C", 0.6667, 0.5, 0.5284], ["C", 0.8333, 0.8333, 0.5284], ["C", 0.6667, 1.0, 0.5284], ["C", 0.8333, 0.3333, 0.5284], ["C", 0.0, 0.6667, 0.5284], ["C", 0.0, 0.1667, 0.5284], ["Si", 0.1667, 0.5, 0.4872], ["Si", 0.3333, 0.8333, 0.4872], ["Si", 0.1667, 1.0, 0.4872], ["Si", 0.3333, 0.3333, 0.4872], ["Si", 0.5, 0.6667, 0.4872], ["Si", 0.5, 0.1667, 0.4872], ["Si", 0.6667, 0.5, 0.4872], ["Si", 0.8333, 0.8333, 0.4872], ["Si", 0.6667, 1.0, 0.4872], ["Si", 0.8333, 0.3333, 0.4872], ["Si", 0.0, 0.6667, 0.4872], ["Si", 0.0, 0.1667, 0.4872], ["C", 0.1667, 0.6667, 0.4735], ["C", 0.3333, 0.0, 0.4735], ["C", 0.1667, 0.1667, 0.4735], ["C", 0.3333, 0.5, 0.4735], ["C", 0.5, 0.8333, 0.4735], ["C", 0.5, 0.3333, 0.4735], ["C", 0.6667, 0.6667, 0.4735], ["C", 0.8333, 0.0, 0.4735], ["C", 0.6667, 0.1667, 0.4735], ["C", 0.8333, 0.5, 0.4735], ["C", 0.0, 0.8333, 0.4735], ["C", 0.0, 0.3333, 0.4735], ["Si", 0.1667, 0.6667, 0.4323], ["Si", 0.3333, 0.0, 0.4323], ["Si", 0.1667, 0.1667, 0.4323], ["Si", 0.3333, 0.5, 0.4323], ["Si", 0.5, 0.8333, 0.4323], ["Si", 0.5, 0.3333, 0.4323], ["Si", 0.6667, 0.6667, 0.4323], ["Si", 0.8333, 0.0, 0.4323], ["Si", 0.6667, 0.1667, 0.4323], ["Si", 0.8333, 0.5, 0.4323], ["Si", 0.0, 0.8333, 0.4323], ["Si", 0.0, 0.3333, 0.4323], ["C", 1.0, 0.5, 0.4188], ["C", 0.1667, 0.8333, 0.4188], ["C", 0.0, 0.0, 0.4188], ["C", 0.1667, 0.3333, 0.4188], ["C", 0.3333, 0.6667, 0.4188], ["C", 0.3333, 0.1667, 0.4188], ["C", 0.5, 0.5, 0.4188], ["C", 0.6667, 0.8333, 0.4188], ["C", 0.5, 1.0, 0.4188], ["C", 0.6667, 0.3333, 0.4188], ["C", 0.8333, 0.6667, 0.4188], ["C", 0.8333, 0.1667, 0.4188], ["Si", 1.0, 0.5, 0.3775], ["Si", 0.1667, 0.8333, 0.3775], ["Si", 0.0, 0.0, 0.3775], ["Si", 0.1667, 0.3333, 0.3775], ["Si", 0.3333, 0.6667, 0.3775], ["Si", 0.3333, 0.1667, 0.3775], ["Si", 0.5, 0.5, 0.3775], ["Si", 0.6667, 0.8333, 0.3775], ["Si", 0.5, 1.0, 0.3775], ["Si", 0.6667, 0.3333, 0.3775], ["Si", 0.8333, 0.6667, 0.3775], ["Si", 0.8333, 0.1667, 0.3775], ["C", 0.1667, 0.6667, 0.3638], ["C", 0.3333, 0.0, 0.3638], ["C", 0.1667, 0.1667, 0.3638], ["C", 0.3333, 0.5, 0.3638], ["C", 0.5, 0.8333, 0.3638], ["C", 0.5, 0.3333, 0.3638], ["C", 0.6667, 0.6667, 0.3638], ["C", 0.8333, 0.0, 0.3638], ["C", 0.6667, 0.1667, 0.3638], ["C", 0.8333, 0.5, 0.3638], ["C", 0.0, 0.8333, 0.3638], ["C", 0.0, 0.3333, 0.3638], ["H", 0.1667, 0.6667, 0.3405], ["H", 0.3333, 0.0, 0.3405], ["H", 0.1667, 0.1667, 0.3405], ["H", 0.3333, 0.5, 0.3405], ["H", 0.5, 0.8333, 0.3405], ["H", 0.5, 0.3333, 0.3405], ["H", 0.6667, 0.6667, 0.3405], ["H", 0.8333, 0.0, 0.3405], ["H", 0.6667, 0.1667, 0.3405], ["H", 0.8333, 0.5, 0.3405], ["H", 0.0, 0.8333, 0.3405], ["H", 0.0, 0.3333, 0.3405], ["Si", 0.9927, 0.4952, 0.9989], ["Si", 0.1719, 0.84, 0.9964], ["Si", 0.0032, 0.9984, 0.9987], ["Si", 0.1666, 0.3333, 0.0006], ["Si", 0.3358, 0.6689, 0.9987], ["Si", 0.3351, 0.1702, 0.0033], ["Si", 0.4994, 0.5059, 0.0004], ["Si", 0.6701, 0.8416, 0.9991], ["Si", 0.5006, 0.005, 0.0026], ["Si", 0.6632, 0.3355, 0.0031], ["Si", 0.8326, 0.6698, 0.9999], ["Si", 0.8353, 0.1686, 0.0002], ["C", 0.1651, 0.6666, 0.0102], ["C", 0.333, 0.0018, 0.0149], ["C", 0.1666, 0.1674, 0.0139], ["C", 0.3323, 0.5026, 0.0136], ["C", 0.5, 0.8362, 0.0131], ["C", 0.4996, 0.3394, 0.0151], ["C", 0.6664, 0.672, 0.0133], ["C", 0.8373, 0.0034, 0.0131], ["C", 0.6693, 0.1703, 0.0147], ["C", 0.8317, 0.5014, 0.0138], ["C", 0.0028, 0.8332, 0.013], ["C", 0.0005, 0.335, 0.0137], ["Si", 0.1661, 0.6667, 0.0536], ["Si", 0.3323, 0.9995, 0.0555], ["Si", 0.166, 0.1663, 0.0551], ["Si", 0.333, 0.5007, 0.0549], ["Si", 0.4999, 0.8333, 0.0548], ["Si", 0.4999, 0.3349, 0.0559], ["Si", 0.6668, 0.6681, 0.0547], ["Si", 0.8342, 0.0003, 0.0545], ["Si", 0.6675, 0.1673, 0.0556], ["Si", 0.8336, 0.5006, 0.0551], ["Si", 0.0009, 0.8334, 0.0542], ["Si", 0.0002, 0.3338, 0.0549], ["C", 0.1667, 0.5, 0.0684], ["C", 0.3333, 0.8333, 0.0684], ["C", 0.1667, 1.0, 0.0684], ["C", 0.3333, 0.3333, 0.0684], ["C", 0.5, 0.6667, 0.0684], ["C", 0.5, 0.1667, 0.0684], ["C", 0.6667, 0.5, 0.0684], ["C", 0.8333, 0.8333, 0.0684], ["C", 0.6667, 1.0, 0.0684], ["C", 0.8333, 0.3333, 0.0684], ["C", 0.0, 0.6667, 0.0684], ["C", 0.0, 0.1667, 0.0684], ["Si", 0.1667, 0.5, 0.1097], ["Si", 0.3333, 0.8333, 0.1097], ["Si", 0.1667, 1.0, 0.1097], ["Si", 0.3333, 0.3333, 0.1097], ["Si", 0.5, 0.6667, 0.1097], ["Si", 0.5, 0.1667, 0.1097], ["Si", 0.6667, 0.5, 0.1097], ["Si", 0.8333, 0.8333, 0.1097], ["Si", 0.6667, 1.0, 0.1097], ["Si", 0.8333, 0.3333, 0.1097], ["Si", 0.0, 0.6667, 0.1097], ["Si", 0.0, 0.1667, 0.1097], ["C", 0.1667, 0.6667, 0.1234], ["C", 0.3333, 0.0, 0.1234], ["C", 0.1667, 0.1667, 0.1234], ["C", 0.3333, 0.5, 0.1234], ["C", 0.5, 0.8333, 0.1234], ["C", 0.5, 0.3333, 0.1234], ["C", 0.6667, 0.6667, 0.1234], ["C", 0.8333, 0.0, 0.1234], ["C", 0.6667, 0.1667, 0.1234], ["C", 0.8333, 0.5, 0.1234], ["C", 0.0, 0.8333, 0.1234], ["C", 0.0, 0.3333, 0.1234], ["Si", 0.1667, 0.6667, 0.1645], ["Si", 0.3333, 0.0, 0.1645], ["Si", 0.1667, 0.1667, 0.1645], ["Si", 0.3333, 0.5, 0.1645], ["Si", 0.5, 0.8333, 0.1645], ["Si", 0.5, 0.3333, 0.1645], ["Si", 0.6667, 0.6667, 0.1645], ["Si", 0.8333, 0.0, 0.1645], ["Si", 0.6667, 0.1667, 0.1645], ["Si", 0.8333, 0.5, 0.1645], ["Si", 0.0, 0.8333, 0.1645], ["Si", 0.0, 0.3333, 0.1645], ["C", 1.0, 0.5, 0.1781], ["C", 0.1667, 0.8333, 0.1781], ["C", 0.0, 0.0, 0.1781], ["C", 0.1667, 0.3333, 0.1781], ["C", 0.3333, 0.6667, 0.1781], ["C", 0.3333, 0.1667, 0.1781], ["C", 0.5, 0.5, 0.1781], ["C", 0.6667, 0.8333, 0.1781], ["C", 0.5, 1.0, 0.1781], ["C", 0.6667, 0.3333, 0.1781], ["C", 0.8333, 0.6667, 0.1781], ["C", 0.8333, 0.1667, 0.1781], ["Si", 1.0, 0.5, 0.2194], ["Si", 0.1667, 0.8333, 0.2194], ["Si", 0.0, 0.0, 0.2194], ["Si", 0.1667, 0.3333, 0.2194], ["Si", 0.3333, 0.6667, 0.2194], ["Si", 0.3333, 0.1667, 0.2194], ["Si", 0.5, 0.5, 0.2194], ["Si", 0.6667, 0.8333, 0.2194], ["Si", 0.5, 1.0, 0.2194], ["Si", 0.6667, 0.3333, 0.2194], ["Si", 0.8333, 0.6667, 0.2194], ["Si", 0.8333, 0.1667, 0.2194], ["C", 0.1667, 0.6667, 0.2331], ["C", 0.3333, 0.0, 0.2331], ["C", 0.1667, 0.1667, 0.2331], ["C", 0.3333, 0.5, 0.2331], ["C", 0.5, 0.8333, 0.2331], ["C", 0.5, 0.3333, 0.2331], ["C", 0.6667, 0.6667, 0.2331], ["C", 0.8333, 0.0, 0.2331], ["C", 0.6667, 0.1667, 0.2331], ["C", 0.8333, 0.5, 0.2331], ["C", 0.0, 0.8333, 0.2331], ["C", 0.0, 0.3333, 0.2331], ["H", 0.1667, 0.6667, 0.2564], ["H", 0.3333, 0.0, 0.2564], ["H", 0.1667, 0.1667, 0.2564], ["H", 0.3333, 0.5, 0.2564], ["H", 0.5, 0.8333, 0.2564], ["H", 0.5, 0.3333, 0.2564], ["H", 0.6667, 0.6667, 0.2564], ["H", 0.8333, 0.0, 0.2564], ["H", 0.6667, 0.1667, 0.2564], ["H", 0.8333, 0.5, 0.2564], ["H", 0.0, 0.8333, 0.2564], ["H", 0.0, 0.3333, 0.2564], ["Mg", 0.7403, 0.3559, 0.849], ["Mg", 0.3792, 0.8254, 0.8275], ["O", 0.1278, 0.2963, 0.778], ["O", 0.4721, 0.3497, 0.6883], ["O", 0.0179, 0.9912, 0.964], ["O", 0.4271, 0.7771, 0.7344], ["O", 0.2468, 0.0274, 0.8584], ["O", 0.0472, 0.4756, 0.803], ["O", 0.764, 0.3077, 0.9217], ["O", 0.0183, 0.3335, 0.9204], ["Mg", 0.5289, 0.7354, 0.7711], ["Si", 0.5002, 0.1729, 0.9527], ["O", 0.7551, 0.5532, 0.8705], ["Si", 0.8895, 0.3115, 0.9414], ["O", 0.6131, 0.6665, 0.733], ["O", 0.2675, 0.7019, 0.7773], ["Si", 0.4289, 0.5911, 0.9421], ["O", 0.3592, 0.6731, 0.9623], ["O", 0.6981, 0.3675, 0.6319], ["O", 0.1002, 0.9392, 0.9079], ["O", 0.7602, 0.4633, 0.7334], ["Mg", 0.0146, 0.9943, 0.7026], ["O", 0.7923, 0.205, 0.8611], ["O", 0.5527, 0.7009, 0.9208], ["O", 0.8854, 0.1833, 0.8079], ["O", 0.2841, 0.9326, 0.7513], ["O", 0.3307, 0.6195, 0.8404], ["Si", 0.4894, 0.9947, 0.6661], ["O", 0.7896, 0.9253, 0.7147], ["O", 0.6274, 0.7976, 0.6333], ["O", 0.841, 0.5069, 0.6792], ["Mg", 0.0825, 0.9202, 0.7631], ["O", 0.8975, 0.3282, 0.7596], ["O", 0.0258, 0.7171, 0.7819], ["O", 0.9565, 0.4983, 0.8656], ["O", 0.8225, 0.6595, 0.9649], ["O", 0.9503, 0.4594, 0.9633], ["Mg", 0.1287, 0.5117, 0.8479], ["O", 0.1397, 0.3107, 0.6331], ["O", 0.9852, 0.5108, 0.6314], ["Si", 0.7064, 0.5952, 0.8395], ["Si", 0.9135, 0.1853, 0.8447], ["O", 0.9086, 0.0336, 0.8516], ["O", 0.0397, 0.8201, 0.6868], ["O", 0.4661, 0.5537, 0.7948], ["O", 0.6142, 0.2543, 0.7715], ["Si", 0.6714, 0.8713, 0.9279], ["O", 0.5627, 0.6008, 0.8485], ["O", 0.5149, 0.157, 0.6728], ["Mg", 0.9893, 0.0356, 0.8914], ["O", 0.2353, 0.0729, 0.6774], ["O", 0.54, 0.1987, 0.8605], ["O", 0.4972, 0.9887, 0.6312], ["Si", 0.9955, 0.1662, 0.6466], ["O", 0.3242, 0.8829, 0.6772], ["O", 0.1654, 0.3274, 0.9654], ["Si", 0.1172, 0.6517, 0.7957], ["O", 0.4881, 0.5118, 0.9646], ["Si", 0.8439, 0.5138, 0.6449], ["Mg", 0.1964, 0.0667, 0.9399], ["Mg", 0.4767, 0.4564, 0.7238], ["O", 0.2651, 0.4118, 0.7267], ["O", 0.8241, 0.7466, 0.8262], ["Mg", 0.934, 0.8124, 0.9355], ["O", 0.9251, 0.6376, 0.9148], ["O", 0.5992, 0.964, 0.9165], ["O", 0.3587, 0.1786, 0.9671], ["Mg", 0.9438, 0.643, 0.7145], ["Si", 0.4001, 0.1257, 0.8395], ["O", 0.7487, 0.8625, 0.7714], ["Si", 0.9885, 0.3188, 0.7863], ["Si", 0.4739, 0.6394, 0.8251], ["O", 0.8379, 0.178, 0.9644], ["O", 0.3416, 0.6611, 0.6313], ["Si", 0.9236, 0.614, 0.8806], ["O", 0.0267, 0.7756, 0.866], ["O", 0.8535, 0.169, 0.6327], ["Mg", 0.8367, 0.9235, 0.8106], ["Mg", 0.0335, 0.8197, 0.8224], ["O", 0.6735, 0.861, 0.9641], ["O", 0.1992, 0.865, 0.9615], ["Si", 0.2803, 0.7806, 0.7449], ["Mg", 0.5767, 0.8055, 0.7049], ["Mg", 0.2734, 0.5805, 0.7083], ["O", 0.3778, 0.2995, 0.7584], ["O", 0.9188, 0.7993, 0.7362], ["Mg", 0.7923, 0.4942, 0.9412], ["O", 0.1544, 0.1927, 0.9147], ["O", 0.0864, 0.3056, 0.8455], ["Mg", 0.7934, 0.1044, 0.7009], ["O", 0.6794, 0.4583, 0.8197], ["O", 0.3655, 0.2088, 0.6328], ["Si", 0.1837, 0.9, 0.6684], ["O", 0.6371, 0.3232, 0.9666], ["O", 0.41, 0.0163, 0.8156], ["O", 0.2836, 0.8409, 0.893], ["O", 0.8372, 0.6526, 0.6313], ["Si", 0.1622, 0.3292, 0.9296], ["O", 0.5503, 0.8097, 0.8138], ["O", 0.1646, 0.725, 0.8273], ["O", 0.1666, 0.8639, 0.6335], ["Si", 0.3935, 0.2093, 0.6677], ["Mg", 0.4206, 0.0979, 0.7757], ["Si", 0.2168, 0.2744, 0.7489], ["Mg", 0.3834, 0.8939, 0.9302], ["Si", 0.4782, 0.6535, 0.6461], ["O", 0.5043, 0.0319, 0.967], ["Mg", 0.5122, 0.3916, 0.7933], ["O", 0.4464, 0.6411, 0.6805], ["O", 0.3048, 0.4784, 0.9207], ["O", 0.6069, 0.9709, 0.682], ["Si", 0.1782, 0.8961, 0.8827], ["Si", 0.7747, 0.8097, 0.7404], ["O", 0.979, 0.1492, 0.681], ["Mg", 0.1613, 0.1912, 0.818], ["O", 0.1524, 0.6636, 0.7235], ["O", 0.8261, 0.9059, 0.9157], ["O", 0.0573, 0.9939, 0.8014], ["O", 0.7142, 0.2138, 0.719], ["Mg", 0.6308, 0.1408, 0.8938], ["O", 0.9982, 0.0243, 0.6326], ["O", 0.1173, 0.1092, 0.738], ["O", 0.456, 0.1248, 0.9203], ["Mg", 0.6669, 0.3421, 0.6951], ["O", 0.4894, 0.5174, 0.6323], ["O", 0.3665, 0.2337, 0.8196], ["Si", 0.7435, 0.3157, 0.7479]]}, "structure_after_r2scan": {"lattice_angstrom": [[9.228, 5.328, 0.0], [-9.228, 5.328, 0.0], [0.0, 0.0, 45.913]], "sites_fractional": [["Si", 0.9984, 0.501, 0.5962], ["Si", 0.1663, 0.8383, 0.5983], ["Si", 0.9986, 0.0001, 0.5968], ["Si", 0.1629, 0.3297, 0.5974], ["Si", 0.3312, 0.6647, 0.5959], ["Si", 0.339, 0.1721, 0.5976], ["Si", 0.4981, 0.4994, 0.5963], ["Si", 0.6599, 0.8264, 0.5976], ["Si", 0.4986, 0.9963, 0.5965], ["Si", 0.6702, 0.3372, 0.5964], ["Si", 0.8325, 0.6649, 0.596], ["Si", 0.833, 0.1656, 0.5972], ["C", 0.1663, 0.6697, 0.5844], ["C", 0.3339, 0.0022, 0.584], ["C", 0.1684, 0.1662, 0.5837], ["C", 0.3292, 0.4962, 0.583], ["C", 0.4982, 0.8312, 0.5825], ["C", 0.5026, 0.3358, 0.5832], ["C", 0.6661, 0.6654, 0.583], ["C", 0.8288, 0.9962, 0.5839], ["C", 0.6662, 0.1664, 0.5843], ["C", 0.8341, 0.5007, 0.5814], ["C", 0.9991, 0.8341, 0.5838], ["C", 0.999, 0.3336, 0.5833], ["Si", 0.1667, 0.6675, 0.5425], ["Si", 0.3331, 0.0003, 0.5425], ["Si", 0.1674, 0.1667, 0.5424], ["Si", 0.332, 0.4986, 0.542], ["Si", 0.4999, 0.8329, 0.5419], ["Si", 0.5006, 0.334, 0.5421], ["Si", 0.6667, 0.6665, 0.542], ["Si", 0.8317, 0.9986, 0.5424], ["Si", 0.6669, 0.1667, 0.5425], ["Si", 0.8333, 0.5, 0.5414], ["Si", 0.9999, 0.8336, 0.5423], ["Si", 0.9999, 0.3335, 0.5422], ["C", 0.1667, 0.5, 0.5284], ["C", 0.3333, 0.8333, 0.5284], ["C", 0.1667, 1.0, 0.5284], ["C", 0.3333, 0.3333, 0.5284], ["C", 0.5, 0.6667, 0.5284], ["C", 0.5, 0.1667, 0.5284], ["C", 0.6667, 0.5, 0.5284], ["C", 0.8333, 0.8333, 0.5284], ["C", 0.6667, 1.0, 0.5284], ["C", 0.8333, 0.3333, 0.5284], ["C", 0.0, 0.6667, 0.5284], ["C", 0.0, 0.1667, 0.5284], ["Si", 0.1667, 0.5, 0.4872], ["Si", 0.3333, 0.8333, 0.4872], ["Si", 0.1667, 1.0, 0.4872], ["Si", 0.3333, 0.3333, 0.4872], ["Si", 0.5, 0.6667, 0.4872], ["Si", 0.5, 0.1667, 0.4872], ["Si", 0.6667, 0.5, 0.4872], ["Si", 0.8333, 0.8333, 0.4872], ["Si", 0.6667, 1.0, 0.4872], ["Si", 0.8333, 0.3333, 0.4872], ["Si", 0.0, 0.6667, 0.4872], ["Si", 0.0, 0.1667, 0.4872], ["C", 0.1667, 0.6667, 0.4735], ["C", 0.3333, 0.0, 0.4735], ["C", 0.1667, 0.1667, 0.4735], ["C", 0.3333, 0.5, 0.4735], ["C", 0.5, 0.8333, 0.4735], ["C", 0.5, 0.3333, 0.4735], ["C", 0.6667, 0.6667, 0.4735], ["C", 0.8333, 0.0, 0.4735], ["C", 0.6667, 0.1667, 0.4735], ["C", 0.8333, 0.5, 0.4735], ["C", 0.0, 0.8333, 0.4735], ["C", 0.0, 0.3333, 0.4735], ["Si", 0.1667, 0.6667, 0.4323], ["Si", 0.3333, 0.0, 0.4323], ["Si", 0.1667, 0.1667, 0.4323], ["Si", 0.3333, 0.5, 0.4323], ["Si", 0.5, 0.8333, 0.4323], ["Si", 0.5, 0.3333, 0.4323], ["Si", 0.6667, 0.6667, 0.4323], ["Si", 0.8333, 0.0, 0.4323], ["Si", 0.6667, 0.1667, 0.4323], ["Si", 0.8333, 0.5, 0.4323], ["Si", 0.0, 0.8333, 0.4323], ["Si", 0.0, 0.3333, 0.4323], ["C", 1.0, 0.5, 0.4188], ["C", 0.1667, 0.8333, 0.4188], ["C", 0.0, 0.0, 0.4188], ["C", 0.1667, 0.3333, 0.4188], ["C", 0.3333, 0.6667, 0.4188], ["C", 0.3333, 0.1667, 0.4188], ["C", 0.5, 0.5, 0.4188], ["C", 0.6667, 0.8333, 0.4188], ["C", 0.5, 1.0, 0.4188], ["C", 0.6667, 0.3333, 0.4188], ["C", 0.8333, 0.6667, 0.4188], ["C", 0.8333, 0.1667, 0.4188], ["Si", 1.0, 0.5, 0.3775], ["Si", 0.1667, 0.8333, 0.3775], ["Si", 0.0, 0.0, 0.3775], ["Si", 0.1667, 0.3333, 0.3775], ["Si", 0.3333, 0.6667, 0.3775], ["Si", 0.3333, 0.1667, 0.3775], ["Si", 0.5, 0.5, 0.3775], ["Si", 0.6667, 0.8333, 0.3775], ["Si", 0.5, 1.0, 0.3775], ["Si", 0.6667, 0.3333, 0.3775], ["Si", 0.8333, 0.6667, 0.3775], ["Si", 0.8333, 0.1667, 0.3775], ["C", 0.1667, 0.6667, 0.3638], ["C", 0.3333, 0.0, 0.3638], ["C", 0.1667, 0.1667, 0.3638], ["C", 0.3333, 0.5, 0.3638], ["C", 0.5, 0.8333, 0.3638], ["C", 0.5, 0.3333, 0.3638], ["C", 0.6667, 0.6667, 0.3638], ["C", 0.8333, 0.0, 0.3638], ["C", 0.6667, 0.1667, 0.3638], ["C", 0.8333, 0.5, 0.3638], ["C", 0.0, 0.8333, 0.3638], ["C", 0.0, 0.3333, 0.3638], ["H", 0.1667, 0.6667, 0.3405], ["H", 0.3333, 0.0, 0.3405], ["H", 0.1667, 0.1667, 0.3405], ["H", 0.3333, 0.5, 0.3405], ["H", 0.5, 0.8333, 0.3405], ["H", 0.5, 0.3333, 0.3405], ["H", 0.6667, 0.6667, 0.3405], ["H", 0.8333, 0.0, 0.3405], ["H", 0.6667, 0.1667, 0.3405], ["H", 0.8333, 0.5, 0.3405], ["H", 0.0, 0.8333, 0.3405], ["H", 0.0, 0.3333, 0.3405], ["Si", 0.9936, 0.4927, 0.9989], ["Si", 0.1674, 0.8364, 0.9969], ["Si", 0.002, 0.9959, 0.9987], ["Si", 0.1667, 0.3301, 0.0006], ["Si", 0.3353, 0.6651, 0.9985], ["Si", 0.3358, 0.1675, 0.0027], ["Si", 0.4994, 0.5029, 0.0003], ["Si", 0.6705, 0.8384, 0.999], ["Si", 0.4995, 0.0003, 0.0023], ["Si", 0.6633, 0.3321, 0.0027], ["Si", 0.8317, 0.6657, 0.9998], ["Si", 0.835, 0.1661, 0.0002], ["C", 0.1652, 0.6645, 0.0101], ["C", 0.3327, 0.999, 0.0146], ["C", 0.1674, 0.1649, 0.0137], ["C", 0.3319, 0.4994, 0.0137], ["C", 0.4999, 0.8328, 0.0129], ["C", 0.4998, 0.3368, 0.0148], ["C", 0.6663, 0.669, 0.0132], ["C", 0.8364, 0.0012, 0.0131], ["C", 0.6681, 0.1667, 0.0144], ["C", 0.8317, 0.4982, 0.0137], ["C", 0.9999, 0.8302, 0.0135], ["C", 0.0009, 0.3325, 0.0137], ["Si", 0.1661, 0.6662, 0.0535], ["Si", 0.3321, 0.999, 0.0552], ["Si", 0.1664, 0.1658, 0.0549], ["Si", 0.3329, 0.5001, 0.0548], ["Si", 0.4998, 0.8328, 0.0546], ["Si", 0.4999, 0.3345, 0.0556], ["Si", 0.6668, 0.6676, 0.0545], ["Si", 0.8341, 1.0, 0.0544], ["Si", 0.6673, 0.1666, 0.0553], ["Si", 0.8334, 0.4999, 0.0549], ["Si", 0.0002, 0.8327, 0.0543], ["Si", 0.0003, 0.3333, 0.0548], ["C", 0.1667, 0.5, 0.0684], ["C", 0.3333, 0.8333, 0.0684], ["C", 0.1667, 1.0, 0.0684], ["C", 0.3333, 0.3333, 0.0684], ["C", 0.5, 0.6667, 0.0684], ["C", 0.5, 0.1667, 0.0684], ["C", 0.6667, 0.5, 0.0684], ["C", 0.8333, 0.8333, 0.0684], ["C", 0.6667, 1.0, 0.0684], ["C", 0.8333, 0.3333, 0.0684], ["C", 0.0, 0.6667, 0.0684], ["C", 0.0, 0.1667, 0.0684], ["Si", 0.1667, 0.5, 0.1097], ["Si", 0.3333, 0.8333, 0.1097], ["Si", 0.1667, 1.0, 0.1097], ["Si", 0.3333, 0.3333, 0.1097], ["Si", 0.5, 0.6667, 0.1097], ["Si", 0.5, 0.1667, 0.1097], ["Si", 0.6667, 0.5, 0.1097], ["Si", 0.8333, 0.8333, 0.1097], ["Si", 0.6667, 1.0, 0.1097], ["Si", 0.8333, 0.3333, 0.1097], ["Si", 0.0, 0.6667, 0.1097], ["Si", 0.0, 0.1667, 0.1097], ["C", 0.1667, 0.6667, 0.1234], ["C", 0.3333, 0.0, 0.1234], ["C", 0.1667, 0.1667, 0.1234], ["C", 0.3333, 0.5, 0.1234], ["C", 0.5, 0.8333, 0.1234], ["C", 0.5, 0.3333, 0.1234], ["C", 0.6667, 0.6667, 0.1234], ["C", 0.8333, 0.0, 0.1234], ["C", 0.6667, 0.1667, 0.1234], ["C", 0.8333, 0.5, 0.1234], ["C", 0.0, 0.8333, 0.1234], ["C", 0.0, 0.3333, 0.1234], ["Si", 0.1667, 0.6667, 0.1645], ["Si", 0.3333, 0.0, 0.1645], ["Si", 0.1667, 0.1667, 0.1645], ["Si", 0.3333, 0.5, 0.1645], ["Si", 0.5, 0.8333, 0.1645], ["Si", 0.5, 0.3333, 0.1645], ["Si", 0.6667, 0.6667, 0.1645], ["Si", 0.8333, 0.0, 0.1645], ["Si", 0.6667, 0.1667, 0.1645], ["Si", 0.8333, 0.5, 0.1645], ["Si", 0.0, 0.8333, 0.1645], ["Si", 0.0, 0.3333, 0.1645], ["C", 1.0, 0.5, 0.1781], ["C", 0.1667, 0.8333, 0.1781], ["C", 0.0, 0.0, 0.1781], ["C", 0.1667, 0.3333, 0.1781], ["C", 0.3333, 0.6667, 0.1781], ["C", 0.3333, 0.1667, 0.1781], ["C", 0.5, 0.5, 0.1781], ["C", 0.6667, 0.8333, 0.1781], ["C", 0.5, 1.0, 0.1781], ["C", 0.6667, 0.3333, 0.1781], ["C", 0.8333, 0.6667, 0.1781], ["C", 0.8333, 0.1667, 0.1781], ["Si", 1.0, 0.5, 0.2194], ["Si", 0.1667, 0.8333, 0.2194], ["Si", 0.0, 0.0, 0.2194], ["Si", 0.1667, 0.3333, 0.2194], ["Si", 0.3333, 0.6667, 0.2194], ["Si", 0.3333, 0.1667, 0.2194], ["Si", 0.5, 0.5, 0.2194], ["Si", 0.6667, 0.8333, 0.2194], ["Si", 0.5, 1.0, 0.2194], ["Si", 0.6667, 0.3333, 0.2194], ["Si", 0.8333, 0.6667, 0.2194], ["Si", 0.8333, 0.1667, 0.2194], ["C", 0.1667, 0.6667, 0.2331], ["C", 0.3333, 0.0, 0.2331], ["C", 0.1667, 0.1667, 0.2331], ["C", 0.3333, 0.5, 0.2331], ["C", 0.5, 0.8333, 0.2331], ["C", 0.5, 0.3333, 0.2331], ["C", 0.6667, 0.6667, 0.2331], ["C", 0.8333, 0.0, 0.2331], ["C", 0.6667, 0.1667, 0.2331], ["C", 0.8333, 0.5, 0.2331], ["C", 0.0, 0.8333, 0.2331], ["C", 0.0, 0.3333, 0.2331], ["H", 0.1667, 0.6667, 0.2564], ["H", 0.3333, 0.0, 0.2564], ["H", 0.1667, 0.1667, 0.2564], ["H", 0.3333, 0.5, 0.2564], ["H", 0.5, 0.8333, 0.2564], ["H", 0.5, 0.3333, 0.2564], ["H", 0.6667, 0.6667, 0.2564], ["H", 0.8333, 0.0, 0.2564], ["H", 0.6667, 0.1667, 0.2564], ["H", 0.8333, 0.5, 0.2564], ["H", 0.0, 0.8333, 0.2564], ["H", 0.0, 0.3333, 0.2564], ["Mg", 0.7553, 0.3458, 0.8471], ["Mg", 0.3798, 0.798, 0.8381], ["O", 0.1315, 0.2765, 0.7772], ["O", 0.4745, 0.3399, 0.6875], ["O", 0.016, 0.9885, 0.9642], ["O", 0.4253, 0.7571, 0.7344], ["O", 0.2578, 0.0295, 0.8588], ["O", 0.0426, 0.4451, 0.8038], ["O", 0.7714, 0.3069, 0.9212], ["O", 0.0213, 0.3269, 0.9205], ["Mg", 0.5199, 0.7091, 0.7736], ["Si", 0.5026, 0.1661, 0.9521], ["O", 0.7705, 0.5393, 0.8694], ["Si", 0.8944, 0.3099, 0.9416], ["O", 0.613, 0.6486, 0.7327], ["O", 0.2603, 0.6599, 0.7755], ["Si", 0.4283, 0.5836, 0.9421], ["O", 0.3575, 0.6637, 0.9623], ["O", 0.695, 0.3624, 0.6319], ["O", 0.1159, 0.9292, 0.9079], ["O", 0.7681, 0.4448, 0.735], ["Mg", 0.012, 0.9802, 0.703], ["O", 0.8052, 0.1942, 0.8599], ["O", 0.5497, 0.6972, 0.9207], ["O", 0.8888, 0.1528, 0.8074], ["O", 0.2891, 0.9088, 0.7545], ["O", 0.3338, 0.5874, 0.8461], ["Si", 0.4883, 0.9814, 0.6663], ["O", 0.7896, 0.9097, 0.716], ["O", 0.6266, 0.7914, 0.6331], ["O", 0.8349, 0.4985, 0.6796], ["Mg", 0.0904, 0.9042, 0.7627], ["O", 0.8957, 0.2968, 0.7595], ["O", 0.0307, 0.6917, 0.7824], ["O", 0.9712, 0.4855, 0.8668], ["O", 0.8238, 0.6519, 0.9648], ["O", 0.9539, 0.4568, 0.9632], ["Mg", 0.1301, 0.4794, 0.848], ["O", 0.1375, 0.3043, 0.6333], ["O", 0.9816, 0.5059, 0.6318], ["Si", 0.7134, 0.5773, 0.8389], ["Si", 0.9179, 0.1594, 0.844], ["O", 0.9026, 0.0056, 0.8525], ["O", 0.0394, 0.8095, 0.6872], ["O", 0.4628, 0.5263, 0.7973], ["O", 0.6148, 0.2284, 0.7718], ["Si", 0.6822, 0.8623, 0.9278], ["O", 0.572, 0.5813, 0.8498], ["O", 0.5153, 0.1444, 0.6731], ["Mg", 0.9927, 0.0165, 0.8912], ["O", 0.2369, 0.0625, 0.6772], ["O", 0.5546, 0.1962, 0.8606], ["O", 0.4967, 0.9809, 0.6314], ["Si", 0.9939, 0.1588, 0.6467], ["O", 0.3222, 0.8696, 0.677], ["O", 0.1668, 0.3213, 0.9653], ["Si", 0.1205, 0.623, 0.7959], ["O", 0.4905, 0.5073, 0.9644], ["Si", 0.8395, 0.508, 0.6453], ["Mg", 0.1942, 0.056, 0.941], ["Mg", 0.4685, 0.4469, 0.7215], ["O", 0.2528, 0.3923, 0.7241], ["O", 0.8315, 0.728, 0.8255], ["Mg", 0.9539, 0.802, 0.9371], ["O", 0.9364, 0.6296, 0.9146], ["O", 0.6232, 0.9655, 0.915], ["O", 0.3615, 0.1733, 0.9662], ["Mg", 0.943, 0.6277, 0.7155], ["Si", 0.4141, 0.1114, 0.8402], ["O", 0.7413, 0.8386, 0.7726], ["Si", 0.9894, 0.2914, 0.786], ["Si", 0.472, 0.6119, 0.8276], ["O", 0.8386, 0.1755, 0.9644], ["O", 0.3419, 0.6558, 0.6315], ["Si", 0.9375, 0.603, 0.8804], ["O", 0.0426, 0.7653, 0.8654], ["O", 0.8527, 0.1635, 0.6329], ["Mg", 0.8459, 0.9049, 0.8102], ["Mg", 0.0377, 0.7942, 0.821], ["O", 0.6761, 0.8559, 0.964], ["O", 0.1795, 0.8589, 0.962], ["Si", 0.2778, 0.7558, 0.7454], ["Mg", 0.5755, 0.7893, 0.7057], ["Mg", 0.2669, 0.5649, 0.7066], ["O", 0.385, 0.3023, 0.7556], ["O", 0.9176, 0.7821, 0.7378], ["Mg", 0.7926, 0.4894, 0.9402], ["O", 0.152, 0.1796, 0.9152], ["O", 0.0921, 0.275, 0.8446], ["Mg", 0.7907, 0.0859, 0.701], ["O", 0.6858, 0.4413, 0.8187], ["O", 0.3673, 0.1999, 0.6326], ["Si", 0.1828, 0.8894, 0.6685], ["O", 0.6383, 0.3168, 0.966], ["O", 0.422, 0.9866, 0.8211], ["O", 0.3094, 0.8435, 0.888], ["O", 0.8343, 0.6474, 0.6315], ["Si", 0.1633, 0.319, 0.9297], ["O", 0.537, 0.7799, 0.8164], ["O", 0.172, 0.6964, 0.8273], ["O", 0.1641, 0.8559, 0.6335], ["Si", 0.3955, 0.1982, 0.6674], ["Mg", 0.4338, 0.0592, 0.7809], ["Si", 0.2196, 0.2613, 0.7473], ["Mg", 0.4154, 0.9015, 0.9252], ["Si", 0.4784, 0.647, 0.6459], ["O", 0.5015, 0.0225, 0.9663], ["Mg", 0.5224, 0.3713, 0.7903], ["O", 0.4466, 0.6283, 0.6803], ["O", 0.3075, 0.467, 0.9206], ["O", 0.6037, 0.953, 0.6819], ["Si", 0.192, 0.8921, 0.8814], ["Si", 0.772, 0.7908, 0.7414], ["O", 0.9764, 0.1364, 0.681], ["Mg", 0.1772, 0.1718, 0.8165], ["O", 0.1506, 0.6502, 0.7227], ["O", 0.8334, 0.8844, 0.9163], ["O", 0.0646, 0.9732, 0.8014], ["O", 0.7122, 0.1958, 0.7186], ["Mg", 0.6518, 0.1436, 0.8927], ["O", 0.9968, 0.0183, 0.6324], ["O", 0.1231, 0.0932, 0.7375], ["O", 0.4677, 0.1184, 0.9194], ["Mg", 0.6663, 0.3295, 0.6963], ["O", 0.4882, 0.511, 0.6319], ["O", 0.3807, 0.203, 0.8154], ["Si", 0.745, 0.293, 0.7482]]}, "definitions": "The barrier for holes is the channel's valence edge less the insulator's, and that for electrons is the insulator's conduction edge less the channel's. By our own rule, the glass's valence edge passes over one filled level for every 20 anions, which in oxides usually puts it 0.2 to 0.7 eV under the highest, and with nitrogen can put it further. Its conduction edge passes over up to as many empty levels that are spread over fewer than ten atoms.", "notes_on_the_results": {"known_limit": "Against 12 measured cases on GaN and SiC, ten of this method's conduction edges were within about 0.8 eV, as often high as low. MgO's was about 3 eV too low, and that of an oxide of Al and Ti 1.5 eV too high. So a change in the barrier for electrons between insulators was no better than predicting none. "}, "run_times": ["r²SCAN and HSE06 on the channel's crystal (8 atoms): 8 s on 16 vCPUs (Intel Xeon).", "melt, quench and vibrations of the glass with PET-MAD, 6 runs (120 atoms): 3,242 to 4,259 s each on 4 vCPUs (AMD EPYC).", "r²SCAN relaxation of the glass in the DFT code, 6 runs (120 atoms): 161 to 710 s each on 16 vCPUs (Intel Xeon).", "levels of the glass in the DFT code, once with HSE06 and twice with dielectric-dependent PBE0, 6 runs (120 atoms): 285 to 844 s each on 16 vCPUs (AMD EPYC, Intel Xeon).", "melt and quench of the insulator on the channel with PET-MAD, 10 runs (295 atoms): 718 to 3,267 s each on 16 vCPUs (AMD EPYC, Intel Xeon).", "r²SCAN relaxation of the stack in the DFT code, 10 runs (391 atoms): 131 to 776 s each on 16 vCPUs (AMD EPYC, Intel Xeon)."]}